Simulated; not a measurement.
{"material": "Si/Si₀.₅₉₃₇₅Ge₀.₄₀₆₂₅ on Si₀.₅Ge₀.₅(001)", "family": "junctions of silicon, germanium and tin", "design": {"substrate": "Si0.5Ge0.5", "face": "001", "first": "Si", "second": "Si0.59375Ge0.40625"}, "junction": "Si/Si₀.₅₉₃₇₅Ge₀.₄₀₆₂₅ on Si₀.₅Ge₀.₅(001)", "substrate": "Si0.5Ge0.5", "face": "001", "method": "VASP. Each layer is strained to the substrate's lattice and relaxed in r²SCAN+rVV10. Its band edges are HSE06's, plus the shift that spin–orbit coupling gives the valence edge in r²SCAN. A superlattice of the two, relaxed in r²SCAN, lines them up. An alloy's conduction edge is the centre of its lowest unfolded valley. Its valence edge comes from the centre of its cell's three top levels, split again by the standard three-band formula, with its parents' calculated splitting under this strain and the cell's own strength of spin–orbit coupling.", "check_against_measurements": {"summary": "Against 19 measured junctions on (001), the barrier for holes missed by 0.10 eV on average, which passed narrowly. Most were measured by only one laboratory each, 17 have pure silicon as one side, and only three differ in tin, by up to 10%. The four barriers for electrons all join silicon to alloys with at most 35% germanium, so those in germanium-rich or tin alloys are unchecked, as are junctions of germanium with its tin alloys, the (110) face and the gaps.", "properties": {"barrier for holes": {"bar": "met", "least_change_taken_as_resolved": "0.2 eV"}, "barrier for electrons": {"bar": "missed, with only four measured junctions against the six needed, though those were 0.05 eV off on average", "least_change_taken_as_resolved": "0.2 eV"}}}, "limits": "The atoms are at rest and the interfaces abrupt. Each layer is taken as coherent and uniform, whether or not it could be grown so. This method's gaps are mostly too small, by up to about 0.3 eV in cubic III–V compounds, 0.5 in cubic II–VI ones and 0.9 in ZnO, so it can close a narrow gap that is really open. Against the centre of the top levels in cells of 256 atoms, in r²SCAN without spin–orbit coupling, an alloy's valence edge was mostly within 0.04 eV, but up to 0.12 too low in alloys of very unlike anions, whose highest, partly localised level lay up to 0.18 above it. The small cell also mixes the valleys, so the conduction edge can lie 0.3 eV above the cell's lowest level, and is then uncertain by about 0.1.", "definition": "A barrier is the step in energy that a carrier meets in passing from the first layer into the second, as the mean of the superlattice's two interfaces. For electrons it is the second layer's conduction edge less the first's, and for holes the first layer's valence edge less the second's.", "barriers_eV": {"HSE06": {"electrons": 0.339, "holes": -0.171}, "HSE06 with spin–orbit coupling": {"electrons": 0.339, "holes": -0.207}}, "alignment_as_calculated": "of type II, with electrons in the first layer and holes in the second, whose edges lie 0.59 eV apart", "first_layer": {"material": "Si", "cell": "four atoms", "unstrained_a_by_Vegards_law_A": 5.432, "mean_strain_in_plane_percent": 2.01, "strain_along_growth_axis_percent": -1.54, "mean_tensile_stress_in_plane_GPa": 3.5, "mean_bond_lengths_A": {"Si–Si": 2.372}, "band_gap_eV": {"HSE06": 0.794, "HSE06 with spin–orbit coupling": 0.793}, "HSE06_valleys_above_conduction_edge_eV": {"Δ": [0.33, 0.33, -0.0], "X": [0.47, 0.47, 0.18], "L": [1.13, 1.13, 1.13, 1.13], "Γ": [2.26]}, "r2SCAN_splitting_of_top_two_valence_bands_eV": 0.239, "structure_before_relaxing": {"cell_A": [[3.918, 0.0, 0.0], [0.0, 3.918, 0.0], [0.0, 0.0, 5.332]], "symbols": ["Si", "Si", "Si", "Si"], "positions_A": [[0.0, 0.0, 0.666], [1.959, 0.0, 1.999], [1.959, 1.959, 3.332], [0.0, 1.959, 4.665]]}, "structure_after_relaxing": {"cell_A": [[3.918, 0.0, 0.0], [0.0, 3.918, 0.0], [0.0, 0.0, 5.348]], "symbols": ["Si", "Si", "Si", "Si"], "positions_A": [[-0.0, 0.0, 0.669], [1.959, -0.0, 2.006], [1.959, 1.959, 3.343], [0.0, 1.959, 4.68]]}}, "second_layer": {"material": "Si0.59375Ge0.40625", "cell": "one special quasirandom structure of 32 atoms", "unstrained_a_by_Vegards_law_A": 5.521, "mean_strain_in_plane_percent": 0.36, "strain_along_growth_axis_percent": -0.57, "mean_tensile_stress_in_plane_GPa": 0.8, "mean_bond_lengths_A": {"Ge–Ge": 2.436, "Si–Ge": 2.4, "Si–Si": 2.361}, "band_gap_eV": {"HSE06": 0.962, "HSE06 with spin–orbit coupling": 0.924}, "HSE06_valleys_above_conduction_edge_eV": {"Δ": [0.12, 0.11, 0.0], "X": [0.22, 0.21, 0.12], "L": [0.61, 0.59, 0.61, 0.59], "Γ": [1.75]}, "splitting_of_top_two_valence_bands_from_its_parents_under_this_strain_eV": 0.034, "small_cells_own_highest_level_above_the_valence_edge_eV": -0.0, "structure_before_relaxing": {"cell_A": [[7.836, 0.0, 0.0], [0.0, 7.836, 0.0], [0.0, 0.0, 11.005]], "symbols": ["Ge", "Si", "Si", "Si", "Ge", "Ge", "Si", "Si", "Ge", "Si", "Si", "Si", "Si", "Si", "Si", "Ge", "Ge", "Si", "Ge", "Si", "Si", "Ge", "Ge", "Ge", "Si", "Si", "Si", "Ge", "Si", "Ge", "Ge", "Si"], "positions_A": [[0.0, 0.0, 0.688], [1.959, 0.0, 2.063], [1.959, 1.959, 3.439], [0.0, 1.959, 4.814], [0.0, 0.0, 6.19], [1.959, 0.0, 7.566], [1.959, 1.959, 8.941], [0.0, 1.959, 10.317], [0.0, 3.918, 0.688], [1.959, 3.918, 2.063], [1.959, 5.877, 3.439], [0.0, 5.877, 4.814], [0.0, 3.918, 6.19], [1.959, 3.918, 7.566], [1.959, 5.877, 8.941], [0.0, 5.877, 10.317], [3.918, 0.0, 0.688], [5.877, 0.0, 2.063], [5.877, 1.959, 3.439], [3.918, 1.959, 4.814], [3.918, 0.0, 6.19], [5.877, 0.0, 7.566], [5.877, 1.959, 8.941], [3.918, 1.959, 10.317], [3.918, 3.918, 0.688], [5.877, 3.918, 2.063], [5.877, 5.877, 3.439], [3.918, 5.877, 4.814], [3.918, 3.918, 6.19], [5.877, 3.918, 7.566], [5.877, 5.877, 8.941], [3.918, 5.877, 10.317]]}, "structure_after_relaxing": {"cell_A": [[7.836, 0.0, 0.0], [0.0, 7.836, 0.0], [0.0, 0.0, 10.979]], "symbols": ["Ge", "Si", "Si", "Si", "Ge", "Ge", "Si", "Si", "Ge", "Si", "Si", "Si", "Si", "Si", "Si", "Ge", "Ge", "Si", "Ge", "Si", "Si", "Ge", "Ge", "Ge", "Si", "Si", "Si", "Ge", "Si", "Ge", "Ge", "Si"], "positions_A": [[0.015, 0.027, 0.712], [1.955, 0.003, 2.115], [1.97, 1.967, 3.437], [0.033, 1.991, 4.786], [0.014, -0.008, 6.121], [1.986, 0.0, 7.568], [1.938, 1.991, 8.917], [0.03, 1.964, 10.289], [0.011, 3.893, 0.718], [1.983, 3.916, 2.089], [1.938, 5.87, 3.415], [0.009, 5.844, 4.765], [0.038, 3.924, 6.143], [1.957, 3.917, 7.539], [1.992, 5.844, 8.91], [0.034, 5.873, 10.281], [3.903, -0.031, 0.719], [5.881, -0.02, 2.084], [5.865, 1.971, 3.443], [3.884, 1.963, 4.815], [3.904, 0.025, 6.147], [5.851, 0.004, 7.515], [5.9, 1.968, 8.937], [3.887, 1.993, 10.317], [3.906, 3.947, 0.724], [5.852, 3.94, 2.058], [5.898, 5.866, 3.42], [3.91, 5.874, 4.793], [3.881, 3.893, 6.166], [5.881, 3.913, 7.485], [5.842, 5.867, 8.93], [3.884, 5.843, 10.31]]}}, "superlattice_before_relaxing": {"cell_A": [[7.836, 0.0, 0.0], [0.0, 7.836, 0.0], [0.0, 0.0, 32.514]], "symbols": ["Si", "Si", "Si", "Si", "Si", "Si", "Si", "Si", "Si", "Si", "Si", "Si", "Si", "Si", "Si", "Si", "Si", "Si", "Si", "Si", "Si", "Si", "Si", "Si", "Si", "Si", "Si", "Si", "Si", "Si", "Si", "Si", "Si", "Si", "Si", "Si", "Si", "Si", "Si", "Si", "Si", "Si", "Si", "Si", "Si", "Si", "Si", "Si", "Ge", "Si", "Si", "Si", "Ge", "Ge", "Si", "Si", "Ge", "Si", "Si", "Si", "Si", "Si", "Si", "Ge", "Ge", "Si", "Ge", "Si", "Si", "Ge", "Ge", "Ge", "Si", "Si", "Si", "Ge", "Si", "Ge", "Ge", "Si", "Ge", "Si", "Si", "Si", "Ge", "Si", "Si", "Si", "Ge", "Si", "Ge", "Si", "Si", "Si", "Si", "Ge"], "positions_A": [[0.0, 0.0, 0.669], [1.959, 0.0, 2.006], [1.959, 1.959, 3.343], [0.0, 1.959, 4.68], [0.0, 0.0, 6.017], [1.959, 0.0, 7.354], [1.959, 1.959, 8.691], [0.0, 1.959, 10.028], [0.0, 0.0, 11.365], [1.959, 0.0, 12.702], [1.959, 1.959, 14.039], [0.0, 1.959, 15.377], [0.0, 3.918, 0.669], [1.959, 3.918, 2.006], [1.959, 5.877, 3.343], [0.0, 5.877, 4.68], [0.0, 3.918, 6.017], [1.959, 3.918, 7.354], [1.959, 5.877, 8.691], [0.0, 5.877, 10.028], [0.0, 3.918, 11.365], [1.959, 3.918, 12.702], [1.959, 5.877, 14.039], [0.0, 5.877, 15.377], [3.918, 0.0, 0.669], [5.877, 0.0, 2.006], [5.877, 1.959, 3.343], [3.918, 1.959, 4.68], [3.918, 0.0, 6.017], [5.877, 0.0, 7.354], [5.877, 1.959, 8.691], [3.918, 1.959, 10.028], [3.918, 0.0, 11.365], [5.877, 0.0, 12.702], [5.877, 1.959, 14.039], [3.918, 1.959, 15.377], [3.918, 3.918, 0.669], [5.877, 3.918, 2.006], [5.877, 5.877, 3.343], [3.918, 5.877, 4.68], [3.918, 3.918, 6.017], [5.877, 3.918, 7.354], [5.877, 5.877, 8.691], [3.918, 5.877, 10.028], [3.918, 3.918, 11.365], [5.877, 3.918, 12.702], [5.877, 5.877, 14.039], [3.918, 5.877, 15.377], [0.015, 0.027, 16.757], [1.955, 0.003, 18.16], [1.97, 1.967, 19.482], [0.033, 1.991, 20.832], [0.014, 7.829, 22.166], [1.986, 0.0, 23.613], [1.938, 1.991, 24.962], [0.03, 1.964, 26.334], [0.011, 3.893, 16.763], [1.983, 3.916, 18.134], [1.938, 5.87, 19.46], [0.009, 5.844, 20.81], [0.038, 3.924, 22.188], [1.957, 3.917, 23.584], [1.992, 5.844, 24.955], [0.034, 5.873, 26.326], [3.903, 7.805, 16.764], [5.881, 7.816, 18.129], [5.865, 1.971, 19.488], [3.884, 1.963, 20.86], [3.904, 0.025, 22.192], [5.851, 0.004, 23.56], [5.9, 1.968, 24.982], [3.887, 1.993, 26.362], [3.906, 3.947, 16.769], [5.852, 3.94, 18.103], [5.898, 5.866, 19.465], [3.91, 5.874, 20.838], [3.881, 3.893, 22.211], [5.881, 3.913, 23.53], [5.842, 5.867, 24.975], [3.884, 5.843, 26.355], [0.015, 0.027, 27.736], [1.955, 0.003, 29.139], [1.97, 1.967, 30.461], [0.033, 1.991, 31.811], [0.011, 3.893, 27.742], [1.983, 3.916, 29.114], [1.938, 5.87, 30.439], [0.009, 5.844, 31.789], [3.903, 7.805, 27.743], [5.881, 7.816, 29.108], [5.865, 1.971, 30.467], [3.884, 1.963, 31.839], [3.906, 3.947, 27.748], [5.852, 3.94, 29.082], [5.898, 5.866, 30.444], [3.91, 5.874, 31.817]]}, "superlattice_after_relaxing": {"cell_A": [[7.836, 0.0, 0.0], [0.0, 7.836, 0.0], [0.0, 0.0, 32.514]], "symbols": ["Si", "Si", "Si", "Si", "Si", "Si", "Si", "Si", "Si", "Si", "Si", "Si", "Si", "Si", "Si", "Si", "Si", "Si", "Si", "Si", "Si", "Si", "Si", "Si", "Si", "Si", "Si", "Si", "Si", "Si", "Si", "Si", "Si", "Si", "Si", "Si", "Si", "Si", "Si", "Si", "Si", "Si", "Si", "Si", "Si", "Si", "Si", "Si", "Ge", "Si", "Si", "Si", "Ge", "Ge", "Si", "Si", "Ge", "Si", "Si", "Si", "Si", "Si", "Si", "Ge", "Ge", "Si", "Ge", "Si", "Si", "Ge", "Ge", "Ge", "Si", "Si", "Si", "Ge", "Si", "Ge", "Ge", "Si", "Ge", "Si", "Si", "Si", "Ge", "Si", "Si", "Si", "Ge", "Si", "Ge", "Si", "Si", "Si", "Si", "Ge"], "positions_A": [[0.002, -0.0, 0.648], [1.952, -0.001, 2.004], [1.953, 1.959, 3.341], [0.0, 1.96, 4.684], [-0.001, -0.001, 6.017], [1.96, -0.001, 7.351], [1.959, 1.959, 8.689], [-0.0, 1.957, 10.028], [-0.0, 0.001, 11.372], [1.965, 0.002, 12.705], [1.965, 1.961, 14.044], [-0.002, 1.959, 15.36], [0.001, 3.92, 0.655], [1.954, 3.92, 2.005], [1.957, 5.878, 3.342], [-0.002, 5.877, 4.678], [-0.001, 3.92, 6.017], [1.959, 3.919, 7.352], [1.959, 5.878, 8.69], [0.0, 5.879, 10.03], [-0.0, 3.917, 11.364], [1.96, 3.916, 12.699], [1.963, 5.874, 14.036], [0.003, 5.877, 15.361], [3.916, 0.019, 0.681], [5.884, 0.005, 1.999], [5.883, 1.959, 3.343], [3.918, 1.959, 4.673], [3.919, 0.0, 6.013], [5.877, -0.0, 7.352], [5.877, 1.959, 8.689], [3.918, 1.959, 10.025], [3.918, 0.0, 11.362], [5.871, -0.0, 12.706], [5.871, 1.962, 14.04], [3.921, 1.98, 15.39], [3.917, 3.901, 0.679], [5.882, 3.914, 2.001], [5.879, 5.878, 3.334], [3.92, 5.878, 4.674], [3.919, 3.918, 6.013], [5.877, 3.919, 7.353], [5.877, 5.878, 8.691], [3.918, 5.877, 10.026], [3.918, 3.918, 11.362], [5.876, 3.918, 12.699], [5.873, 5.874, 14.042], [3.915, 5.854, 15.381], [-0.0, 0.001, 16.748], [1.954, 0.003, 18.141], [1.964, 1.967, 19.466], [0.036, 1.992, 20.83], [0.016, 7.826, 22.163], [1.986, -0.0, 23.614], [1.939, 1.992, 24.964], [0.033, 1.966, 26.34], [0.002, 3.917, 16.742], [1.985, 3.915, 18.11], [1.944, 5.868, 19.443], [0.013, 5.841, 20.798], [0.041, 3.926, 22.185], [1.957, 3.917, 23.583], [1.992, 5.842, 24.958], [0.035, 5.872, 26.332], [3.919, 7.831, 16.759], [5.882, 7.815, 18.14], [5.871, 1.973, 19.489], [3.88, 1.964, 20.849], [3.901, 0.027, 22.186], [5.85, 0.004, 23.558], [5.9, 1.969, 24.985], [3.886, 1.996, 26.371], [3.916, 3.921, 16.743], [5.852, 3.939, 18.099], [5.892, 5.863, 19.465], [3.905, 5.872, 20.836], [3.879, 3.891, 22.207], [5.881, 3.913, 23.528], [5.841, 5.866, 24.978], [3.882, 5.841, 26.364], [0.02, 0.028, 27.742], [1.956, 0.004, 29.155], [1.968, 1.963, 30.488], [0.02, 1.963, 31.832], [0.013, 3.892, 27.753], [1.979, 3.917, 29.139], [1.932, 5.875, 30.466], [-0.003, 5.874, 31.82], [3.899, 7.805, 27.75], [5.881, 7.816, 29.103], [5.866, 1.961, 30.47], [3.896, 1.958, 31.853], [3.904, 3.948, 27.768], [5.858, 3.94, 29.097], [5.905, 5.877, 30.447], [3.922, 5.88, 31.819]]}, "run_times": ["r²SCAN+rVV10 relaxation of a strained layer in VASP, 2 runs (4 to 32 atoms): 91 to 1,004 s each on 16 vCPUs (AMD EPYC).", "r²SCAN and HSE06 levels of a strained layer in VASP, 2 runs (4 to 32 atoms): 33 to 1,061 s each on 16 vCPUs (AMD EPYC, Intel Xeon).", "r²SCAN levels of a strained layer, without and with spin–orbit coupling, in VASP, 2 runs (4 to 32 atoms): 32 to 471 s each on 16 vCPUs (AMD EPYC, Intel Xeon).", "r²SCAN relaxation of the superlattice in VASP (96 atoms): 729 s on 60 vCPUs (AMD EPYC)."]}